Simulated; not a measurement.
{"series": "Core levels after a step on α-cristobalite SiO₂(101) with 4.9 single silanols per nm²: H₂O replaces one NEtMe of grafted Hf(NEtMe)₄ after another", "what_changes": "the number of ligands already replaced", "about": "These values are gathered from the members' own records, and the series may have further members that aren't given here. A pair of members is compared in the methods that have both. The methods disagree on it if two put it in opposite orders, each by more than any stated margin, and it's otherwise too close to tell if one is within that margin. Signs are counted likewise. A percentage is null where the mean size is within the margin. Agreement between methods doesn't show that they're right.", "quantities": [{"quantity": "Hf 4f7/2 binding energy from the clean face's vacuum level, in eV", "methods_and_checks": ["Plane-wave PAW DFT in VASP 6.6.1, as the difference of total energies with and without a core hole, corrected on a surface for the hole's periodic images. Each functional takes the same structure, which r²SCAN+rVV10 in our DFT code relaxed, mostly from a learned potential's proposal. Each element's binding energies are tied to one measured line, so the functionals' agreement on their size shows little, and it's their changes between members that test them. The runs have a frozen core, and on our test molecules r²SCAN's 2p shifts of Al, Si, P and S were on average 6 to 7% larger than all-electron PySCF's, by up to 0.6 eV, and some metals' were off by as large a share or more. A small shift whose initial- and final-state parts nearly cancel can be off by a larger one. A member with unlike atoms of an element gives the sort that its note names. Unless the quantity names an element, that atom can be of another element from one member to the next, as the one that binds comes first. Outside metals each face has its own zero, its vacuum level, so a change of binding energy between faces includes that of their potentials, and spectra wouldn't show it as it stands. Members can differ in their site and coverage, and their own records have the known errors."], "members": [{"member": "0", "note": "4f7/2 of Hf in C6H17HfN2O, bonded to O and 2 N, and to 2 O of the surface; its sort is unchecked against measurements", "r²SCAN": 21.15, "HSE06": 21.16, "PBEsol": 20.83}, {"member": "1", "note": "4f7/2 of Hf in C3H10HfNO2, bonded to 2 O and N, and to 2 O of the surface; its sort is unchecked against measurements", "r²SCAN": 22.17, "HSE06": 22.17, "PBEsol": 21.84}], "agreement": {"margin": 0.1, "all methods": {"on_each_member's_sign": {"agree": 2, "disagree": 0}, "on_each_pair's_order": {"agree": 1, "disagree": 0}}, "HSE06 against r²SCAN": {"on_each_member's_sign": {"agree": 2, "disagree": 0}, "on_each_pair's_order": {"agree": 1, "disagree": 0}, "mean_difference": 0.005, "mean_absolute_difference_as_percent_of_the_mean_size": 0.0, "mean_absolute_difference_in_changes_between_members_as_percent_of_their_mean_size": 1.0}, "PBEsol against r²SCAN": {"on_each_member's_sign": {"agree": 2, "disagree": 0}, "on_each_pair's_order": {"agree": 1, "disagree": 0}, "mean_difference": -0.325, "mean_absolute_difference_as_percent_of_the_mean_size": 1.5, "mean_absolute_difference_in_changes_between_members_as_percent_of_their_mean_size": 1.0}}}, {"quantity": "O 1s binding energy from the clean face's vacuum level, in eV", "methods_and_checks": ["Plane-wave PAW DFT in VASP 6.6.1, as the difference of total energies with and without a core hole, corrected on a surface for the hole's periodic images. Each functional takes the same structure, which r²SCAN+rVV10 in our DFT code relaxed, mostly from a learned potential's proposal. Each element's binding energies are tied to one measured line, so the functionals' agreement on their size shows little, and it's their changes between members that test them. The runs have a frozen core, and on our test molecules r²SCAN's 2p shifts of Al, Si, P and S were on average 6 to 7% larger than all-electron PySCF's, by up to 0.6 eV, and some metals' were off by as large a share or more. A small shift whose initial- and final-state parts nearly cancel can be off by a larger one. A member with unlike atoms of an element gives the sort that its note names. Unless the quantity names an element, that atom can be of another element from one member to the next, as the one that binds comes first. Outside metals each face has its own zero, its vacuum level, so a change of binding energy between faces includes that of their potentials, and spectra wouldn't show it as it stands. Members can differ in their site and coverage, and their own records have the known errors."], "members": [{"member": "0", "note": "1s of O in C6H17HfN2O, bonded to H and Hf; its sort is unchecked against measurements", "r²SCAN": 537.12, "HSE06": 537.1, "PBEsol": 537.13}, {"member": "1", "note": "1s of O in C3H10HfNO2, bonded to H and Hf; its sort is unchecked against measurements", "r²SCAN": 537.65, "HSE06": 537.63, "PBEsol": 537.68}], "agreement": {"margin": 0.1, "all methods": {"on_each_member's_sign": {"agree": 2, "disagree": 0}, "on_each_pair's_order": {"agree": 1, "disagree": 0}}, "HSE06 against r²SCAN": {"on_each_member's_sign": {"agree": 2, "disagree": 0}, "on_each_pair's_order": {"agree": 1, "disagree": 0}, "mean_difference": -0.02, "mean_absolute_difference_as_percent_of_the_mean_size": 0.0, "mean_absolute_difference_in_changes_between_members_as_percent_of_their_mean_size": 0.0}, "PBEsol against r²SCAN": {"on_each_member's_sign": {"agree": 2, "disagree": 0}, "on_each_pair's_order": {"agree": 1, "disagree": 0}, "mean_difference": 0.02, "mean_absolute_difference_as_percent_of_the_mean_size": 0.0, "mean_absolute_difference_in_changes_between_members_as_percent_of_their_mean_size": 3.8}}}, {"quantity": "N 1s binding energy from the clean face's vacuum level, in eV", "methods_and_checks": ["Plane-wave PAW DFT in VASP 6.6.1, as the difference of total energies with and without a core hole, corrected on a surface for the hole's periodic images. Each functional takes the same structure, which r²SCAN+rVV10 in our DFT code relaxed, mostly from a learned potential's proposal. Each element's binding energies are tied to one measured line, so the functionals' agreement on their size shows little, and it's their changes between members that test them. The runs have a frozen core, and on our test molecules r²SCAN's 2p shifts of Al, Si, P and S were on average 6 to 7% larger than all-electron PySCF's, by up to 0.6 eV, and some metals' were off by as large a share or more. A small shift whose initial- and final-state parts nearly cancel can be off by a larger one. A member with unlike atoms of an element gives the sort that its note names. Unless the quantity names an element, that atom can be of another element from one member to the next, as the one that binds comes first. Outside metals each face has its own zero, its vacuum level, so a change of binding energy between faces includes that of their potentials, and spectra wouldn't show it as it stands. Members can differ in their site and coverage, and their own records have the known errors."], "members": [{"member": "0", "note": "1s of N in C6H17HfN2O, bonded to 2 C and Hf; its sort is unchecked against measurements", "r²SCAN": 402.72, "HSE06": 402.76, "PBEsol": 402.9}, {"member": "1", "note": "1s of N in C3H10HfNO2, bonded to 2 C and Hf; its sort is unchecked against measurements", "r²SCAN": 403.42, "HSE06": 403.46, "PBEsol": 403.6}], "agreement": {"margin": 0.1, "all methods": {"on_each_member's_sign": {"agree": 2, "disagree": 0}, "on_each_pair's_order": {"agree": 1, "disagree": 0}}, "HSE06 against r²SCAN": {"on_each_member's_sign": {"agree": 2, "disagree": 0}, "on_each_pair's_order": {"agree": 1, "disagree": 0}, "mean_difference": 0.04, "mean_absolute_difference_as_percent_of_the_mean_size": 0.0, "mean_absolute_difference_in_changes_between_members_as_percent_of_their_mean_size": 0.0}, "PBEsol against r²SCAN": {"on_each_member's_sign": {"agree": 2, "disagree": 0}, "on_each_pair's_order": {"agree": 1, "disagree": 0}, "mean_difference": 0.18, "mean_absolute_difference_as_percent_of_the_mean_size": 0.0, "mean_absolute_difference_in_changes_between_members_as_percent_of_their_mean_size": 0.0}}}, {"quantity": "C 1s binding energy from the clean face's vacuum level, in eV", "methods_and_checks": ["Plane-wave PAW DFT in VASP 6.6.1, as the difference of total energies with and without a core hole, corrected on a surface for the hole's periodic images. Each functional takes the same structure, which r²SCAN+rVV10 in our DFT code relaxed, mostly from a learned potential's proposal. Each element's binding energies are tied to one measured line, so the functionals' agreement on their size shows little, and it's their changes between members that test them. The runs have a frozen core, and on our test molecules r²SCAN's 2p shifts of Al, Si, P and S were on average 6 to 7% larger than all-electron PySCF's, by up to 0.6 eV, and some metals' were off by as large a share or more. A small shift whose initial- and final-state parts nearly cancel can be off by a larger one. A member with unlike atoms of an element gives the sort that its note names. Unless the quantity names an element, that atom can be of another element from one member to the next, as the one that binds comes first. Outside metals each face has its own zero, its vacuum level, so a change of binding energy between faces includes that of their potentials, and spectra wouldn't show it as it stands. Members can differ in their site and coverage, and their own records have the known errors."], "members": [{"member": "0", "note": "1s of C in C6H17HfN2O, bonded to 2 H, N and C; its sort is unchecked against measurements", "r²SCAN": 290.58, "HSE06": 290.62, "PBEsol": 290.58}, {"member": "1", "note": "1s of C in C3H10HfNO2, bonded to 3 H and N; its sort is unchecked against measurements", "r²SCAN": 291.25, "HSE06": 291.27, "PBEsol": 291.22}], "agreement": {"margin": 0.1, "all methods": {"on_each_member's_sign": {"agree": 2, "disagree": 0}, "on_each_pair's_order": {"agree": 1, "disagree": 0}}, "HSE06 against r²SCAN": {"on_each_member's_sign": {"agree": 2, "disagree": 0}, "on_each_pair's_order": {"agree": 1, "disagree": 0}, "mean_difference": 0.03, "mean_absolute_difference_as_percent_of_the_mean_size": 0.0, "mean_absolute_difference_in_changes_between_members_as_percent_of_their_mean_size": 3.0}, "PBEsol against r²SCAN": {"on_each_member's_sign": {"agree": 2, "disagree": 0}, "on_each_pair's_order": {"agree": 1, "disagree": 0}, "mean_difference": -0.015, "mean_absolute_difference_as_percent_of_the_mean_size": 0.0, "mean_absolute_difference_in_changes_between_members_as_percent_of_their_mean_size": 4.5}}}, {"quantity": "shift from the substrate's own line, of a surface atom that the species has changed, in eV", "methods_and_checks": ["Plane-wave PAW DFT in VASP 6.6.1, as the difference of total energies with and without a core hole, corrected on a surface for the hole's periodic images. Each functional takes the same structure, which r²SCAN+rVV10 in our DFT code relaxed, mostly from a learned potential's proposal. Each element's binding energies are tied to one measured line, so the functionals' agreement on their size shows little, and it's their changes between members that test them. The runs have a frozen core, and on our test molecules r²SCAN's 2p shifts of Al, Si, P and S were on average 6 to 7% larger than all-electron PySCF's, by up to 0.6 eV, and some metals' were off by as large a share or more. A small shift whose initial- and final-state parts nearly cancel can be off by a larger one. A member with unlike atoms of an element gives the sort that its note names. Unless the quantity names an element, that atom can be of another element from one member to the next, as the one that binds comes first. Outside metals each face has its own zero, its vacuum level, so a change of binding energy between faces includes that of their potentials, and spectra wouldn't show it as it stands. Members can differ in their site and coverage, and their own records have the known errors."], "members": [{"member": "0", "note": "1s of surface O bonded to Si, and to Hf of the species; its sort is unchecked against measurements", "r²SCAN": -1.57, "HSE06": -1.57, "PBEsol": -1.51}, {"member": "1", "note": "1s of surface O bonded to Si, and to Hf of the species; its sort is unchecked against measurements", "r²SCAN": -1.04, "HSE06": -1.03, "PBEsol": -0.98}], "agreement": {"margin": 0.1, "all methods": {"on_each_member's_sign": {"agree": 2, "disagree": 0}, "on_each_pair's_order": {"agree": 1, "disagree": 0}}, "HSE06 against r²SCAN": {"on_each_member's_sign": {"agree": 2, "disagree": 0}, "on_each_pair's_order": {"agree": 1, "disagree": 0}, "mean_difference": 0.005, "mean_absolute_difference_as_percent_of_the_mean_size": 0.4, "mean_absolute_difference_in_changes_between_members_as_percent_of_their_mean_size": 1.9}, "PBEsol against r²SCAN": {"on_each_member's_sign": {"agree": 2, "disagree": 0}, "on_each_pair's_order": {"agree": 1, "disagree": 0}, "mean_difference": 0.06, "mean_absolute_difference_as_percent_of_the_mean_size": 4.6, "mean_absolute_difference_in_changes_between_members_as_percent_of_their_mean_size": 0.0}}}]}